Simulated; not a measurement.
{"formula": "Y3CuO6", "space_group": "P-1", "property": "point defect", "of": {"defect": "interstitial Y"}, "method": {"name": "HSE06 supercell at one k-point, with the atoms held where r²SCAN left them after a search in PBEsol, and corrected for its size", "program": "VASP 6.6.1, with our DFT code for the band gap and the permittivities, and pydefect 0.10.1 for the correction", "known_error": "This sort of defect wasn't checked systematically, but donors' levels deeper than 0.1 eV were 0.3 eV from measured ones on average, and anion vacancies' 0.5 eV."}, "notes": ["Charges from +3 to +1 were calculated, in a supercell of 60 atoms whose images lie 9.9 Å apart. There, at one mean-value k-point, away from Γ, VASP relaxed eleven defect structures with PBEsol, and then, with r²SCAN, the best at each charge that the defect held. A relaxation stops, often at its first step in the second functional, once it is predicted to gain under 4 meV more in the first or 8 meV in the second, and that gain is counted. One that runs out of steps may have up to 50 meV left. The size correction (after Kumagai and Oba) uses a static permittivity of 12 to 21 by axis.", "Each charge's spin was chosen at a k-point that splits degenerate levels, and in PBEsol unless another came close there, so a higher one may be the true one. Only its likeliest places were calculated, so a lower one may have been missed. Only the nearest neighbours are listed, so longer bonds may be left out.", "The remaining notes are on the crystal's structure and ground state.", "In our tests on oxides and fluorides of Cu or Ag that is beyond divalent, the gap in r²SCAN was typically 45 to 65% narrower than HSE06's, which may itself be too wide."], "caution": "Some of these results are doubtful; see the notes after them.", "values": {"host_band_gap_eV": 2.26, "stable_charges": null, "transition_levels": [{"charges": "+3/+2", "above_valence_band_eV": 0.3, "below_conduction_band_eV": 1.96}, {"charges": "+2/+1", "above_valence_band_eV": null, "below_conduction_band_eV": null}, {"charges": "+1/0", "above_valence_band_eV": null, "below_conduction_band_eV": null}]}, "structure": {"cell": {"a": 3.579, "b": 5.394, "c": 6.826, "alpha": 91.11, "beta": 102.29, "gamma": 91.53}, "sites": [["Y", "1a", 0, 0, 0], ["Y", "2i", 0.3908, 0.468, 0.73], ["Cu", "1b", 0, 0, 0.5], ["O", "2i", 0.1236, 0.8049, 0.302], ["O", "2i", 0.1499, 0.2904, 0.388], ["O", "2i", 0.4798, 0.7428, 0.9788]], "relaxed_in": "r²SCAN", "starting_structure": "a calculated one from the Open Quantum Materials Database"}, "ground_state": {"method": "r²SCAN", "program": "our DFT code", "energy_above_hull_meV_per_atom": 20, "magnetic_order": "none"}, "notes_on_the_results": {"notes": ["VASP then ran HSE06 on three of the defect's structures and on the perfect cell, with the atoms held. Those are the states that were stable in r²SCAN or might become so, and the hybrid hasn't tested any other charge. The valence-band top is the perfect cell's highest level, moved by r²SCAN's step from its k-point to the true top, and the gap of 2.3 eV is HSE06's by our DFT code.", "As the Fermi level rises through the gap, the defect's charge seems to go from +3 to +2, then +1, then 0. (+3/+2) lies 0.30 eV above the valence-band top and 1.96 eV below the conduction-band bottom. (+2/+1) isn't settled: at a charge of +1, a further electron may well be held like the one before it, but this method can't show by how much. (+1/0) isn't settled: at a charge of +1, a further electron may well be held like the one before it, but this method can't show by how much. It isn't known whether the defect can turn negative.", "Counting from the valence-band top, the study from r²SCAN's energies, in the same gap, has (+3/+2) at 0.74 eV; (+2/+1) at 2.14 eV; (+1/0) not settled.", "At a charge of +3, it has 6 O at 2.14 to 2.36 Å, and one Cu atom has moved 1.7 Å away from it. At a charge of +2, with one unpaired electron and 61% of the atoms' spin on one Cu, it has 6 O at 2.14 to 2.36 Å, and one Cu atom has moved 1.7 Å away from it.", "At a charge of +1, HSE06 leaves a force of 0.8 eV/Å, net of any in the perfect cell, on an atom of a localised state that misses being stable by 0.39 eV, so that state might gain up to some tenths of an eV by relaxing.", "That near the valence-band top, and at so high a charge, (+3/+2) may not lie in the gap at all, given the error of the correction for the cell's size.", "These further numbers aren't settled. By HSE06's own states, at +3, +2 and +1, (+2/+1) lies 0.14 eV inside the conduction band."]}, "run_times": {"this_property": ["Our DFT code, r²SCAN single point (10 atoms, 84 k-points): 9 s on 4 vCPUs (AMD EPYC).", "Our DFT code, HSE06 single point with band energies (10 atoms, 128 k-points, bands at 1 k-point): 2.6 min on 16 vCPUs (AMD EPYC).", "Our DFT code, r²SCAN single point with band energies (10 atoms, 144 k-points, bands at 4 k-points): 10 s on 4 vCPUs (AMD EPYC).", "Our DFT code, r²SCAN DFPT Γ-point phonons, permittivity and Born charges with their ground state (10 atoms, 192 k-points, further k-points of its own for the field's response): 38 s on 16 vCPUs (Intel Xeon).", "pydefect, finite-size charge corrections, 18 runs: 2 to 4 s each on 4 vCPUs, summing to 48 s.", "Its runs, timed or not, include those on the perfect crystal, and the semilocal search for the defect's structures."]}}